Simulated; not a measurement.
{"formula": "Np2SnCl8", "space_group": "C2/m", "property": "Mössbauer parameters", "of": {"nucleus": "119Sn"}, "method": {"name": "r²SCAN+rVV10", "program": "dft", "known_error": "In our tests its isomer shifts missed 27 measured ones by 0.12 mm/s on average, and its splittings were typically a quarter off, and too large for tin(II)."}, "notes": ["The parameters are for atoms at rest. Velocities are for the γ ray of 23.87 keV. The splitting has the sign of eQVzz, for the excited level's tabulated quadrupole moment Q of −132 mb (Stone, IAEA, INDC(NDS)-0833, 2021).", "The hyperfine field rests on the calculated magnetic order, leaves out its orbital and dipolar parts, and isn't given as a value. At Sb in Pd₂MnSb it was 15% too large (Phys. Rev. C 13, OSTI 7362589).", "The isomer shift is against CaSnO₃ or SnO₂, from the density at the nucleus by a straight line that is fitted to the measured shifts of 27 sites. How well it ranks similar crystals hasn't been tested.", "Spin–orbit coupling is left out, which can move the gradients at and beside Np and Sn. In our tests it moved some heavy elements' by next to nothing, and Bi's in Bi₂Se₃ by over half.", "The gradients are those of the magnetic state, whose order, uneven filling of the orbitals or slight distortion can give a site a gradient or an asymmetry that the structure's symmetry forbids.", "The remaining notes are on the crystal's structure and ground state.", "A partly filled 5f shell has several states in r²SCAN, and a calculation can end in one that is up to 0.1 eV per atom above the lowest, with another gap and another ranking of the magnetic orders.", "The ground state's moments on neptunium are the spins alone, without the orbital moments that spin–orbit coupling brings. The real moments on neptunium, and their order, may be quite different, or they may vanish.", "r²SCAN puts the filled 5f levels of neptunium too high and the empty ones too low, so the real gap may be much wider than r²SCAN's, as it was by 1.5 to 2 eV in our tests of three dioxides.", "With spin–orbit coupling a gap in r²SCAN+rVV10 is usually too narrow, so it needn't be nearer the real one than the gap without.", "r²SCAN+rVV10 can choose the wrong magnetic order, or give one to a crystal that really has none."], "caution": "The crystal's structure or ground state is in some doubt; see the notes after the results.", "values": {"sites": {"Sn": {"isomer_shift_mm_per_s": 4.37, "quadrupole_splitting_mm_per_s": -0.7, "Vzz_1e21_V_per_m2": 8.43, "asymmetry": 0.09, "Vzz_axis": "at 76° to its shortest bond (to Cl)", "contact_hyperfine_field_T": null}}}, "structure": {"cell": {"a": 20.125, "b": 4.078, "c": 7.14, "beta": 88.08}, "sites": [["Np", "4i", 0.3378, 0, 0.6662], ["Sn", "2a", 0, 0, 0], ["Cl", "4i", 0.1087, 0, 0.5522], ["Cl", "4i", 0.1429, 0, 0.05], ["Cl", "4i", 0.2661, 0, 0.3164], ["Cl", "4i", 0.4785, 0, 0.7391]], "relaxed_in": "r²SCAN+rVV10", "starting_structure": "a calculated one from the Alexandria database"}, "ground_state": {"method": "r²SCAN+rVV10", "program": "dft", "energy_above_hull_meV_per_atom": 67, "magnetic_order": "ferromagnetic", "kind_of_order_is_decided_in_this_method": false}, "notes_on_the_results": {"notes": ["At Sn the calculation gives a contact hyperfine field of −1.9 T, counted as positive along the crystal's net spin moment.", "By Löwdin's projections, Sn's valence shell holds 1.97 s and 1.28 p electrons, of which the p orbital along the axis of Vzz holds 0.37 electrons, and the two across it 0.46 each on average. These counts move charge from anions to cations, so they compare only between sites with like neighbours, and to about 0.03 electron. In our tests an imbalance of under 0.2 electron followed the gradient poorly. In a few test crystals an s electron was worth about +3.6 mm/s of shift, and a p electron −0.4.", "The remaining notes are on the crystal's structure and ground state.", "The magnetic order is undecided, since the lowest states are too close to rank with confidence.", "The gap depends on the order: in r²SCAN+rVV10 and on the same k-points, another state, with opposed spins and no net moment, has a gap that is 0.16 eV wider."]}, "run_times": {"this_property": ["r²SCAN+rVV10 single point with electric field gradients (11 atoms, 144 k-points, spin-polarised): 95 s on 16 vCPUs (Intel Xeon).", "r²SCAN+rVV10 single point (11 atoms, 144 k-points, spin-polarised): 64 s on 16 vCPUs (Intel Xeon).", "Together these used 42 vCPU-minutes."]}}